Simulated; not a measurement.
{"formula": "ScPO4", "space_group": "I4_1/amd", "property": "relaxed structure and ground state", "method": {"name": "vdW-DF-cx", "program": "VASP 6.6.1", "in_general": "The crystal is relaxed with density functional theory in VASP, a plane-wave PAW code, using vdW-DF-cx, a nonlocal van der Waals functional, with spin. DFT starts from a learned potential's guess (PET-MAD or PET-OMat) where that lies near the starting structure, and from the starting structure too where the guess goes far. A few collinear magnetic orders are tried wherever a moment survives, and the relaxation keeps the starting symmetry unless such an order lowers it. All this is at 0 K, for perfectly ordered crystals, without zero-point energy, spin–orbit coupling or a Hubbard U. VASP gives the energies, forces and stresses, and our own optimiser moves the atoms and the cell, with the stress corrected for the finite cutoff."}, "structure": {"origin_choice": 2, "cell": {"a": 6.586, "c": 5.8}, "sites": [["Sc", "4a", 0, 0.75, 0.125], ["P", "4b", 0, 0.25, 0.375], ["O", "16h", 0, 0.0689, 0.2051]], "relaxed_in": "vdW-DF-cx", "starting_structure": "a measured one from the Crystallography Open Database", "before_relaxation": {"space_group": "I4_1/amd", "origin_choice": 2, "cell": {"a": 6.589, "c": 5.806}, "sites": [["Sc", "4a", 0, 0.75, 0.125], ["P", "4b", 0, 0.25, 0.375], ["O", "16h", 0, 0.07, 0.2067]]}}, "values": {"volume_Å3_per_atom": 10.48, "density_g_per_cm3": 3.69, "formation_energy_eV_per_atom": -3.021, "band_gap_eV": 4.7, "least_direct_gap_eV": 4.95, "magnetic_order": "none"}, "measured": ["Measured at an unlisted temperature: a = 6.589 Å and c = 5.806 Å (Bernhard et al., American Mineralogist 83, 625, 1998; COD 9001949). The relaxed volume is 0.2% smaller. In the measured cell, the relaxed fractional coordinates put every atom within 0.02 Å of its measured place."], "notes_on_the_results": {"notes": ["Relaxed ScPO₄: space group I4_1/amd, 12 atoms in the primitive cell, 10.48 Å³ per atom, 3.69 g/cm³", "Neighbours: Sc has 8 O (4 at 2.15 and 4 at 2.26 Å) [distorted ScO₈ triangular dodecahedron]. P has 4 O at 1.55 Å. O has 1 P at 1.55 Å and 2 Sc at 2.15 and 2.26 Å. The shortest Sc–Sc distance is 3.60 Å.", "Formation energy: −3.021 eV per atom, from hcp Sc (space group P6_3/mmc), black P (space group Cmce; measured enthalpies usually start from red P or else from white P, which lies higher) and O₂ molecules.", "Magnetism: no moments survive from a start with parallel spins.", "Band gap (vdW-DF-cx): 4.70 eV, indirect, from Γ to a point near k = (0.44, 0.44, 0). The least direct gap is 4.95 eV, at Γ. Here k is in the reciprocal axes of the conventional cell."]}, "run_times": {"this_calculation": ["VASP, vdW-DF-cx single point, 2 runs (12 atoms): 42 s (32 k-points, spin-polarised, light settings) and 59 s (192 k-points) on 16 vCPUs (AMD EPYC).", "The learned potential PET-OMat, finite-difference Hessian to precondition DFT's relaxation (12 atoms): 8 s on 4 vCPUs (AMD EPYC).", "VASP, vdW-DF-cx relaxation (12 atoms, 32 k-points, 3 steps): 68 s on 16 vCPUs (AMD EPYC).", "VASP, vdW-DF-cx single point with band energies (12 atoms, 72 k-points, bands at 108 k-points): 1.9 min on 16 vCPUs (AMD EPYC).", "Together these used 77 vCPU-minutes."]}}